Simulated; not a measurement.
{"title": "The resistivity that dilute C adds to Ir", "method": "Plane-wave PAW DFT in our DFT code, at 570 eV with a Fermi–Dirac smearing of 0.1 eV. In a small cell of 64 sites, r²SCAN relaxed each defect from one or more shaken starts with no symmetry, and the lowest end was searched for lower electronic and magnetic states in each functional but LAK, which is run without spin, and only where r²SCAN finds no moment. A moment that gains under 0.01 eV is dropped. That form, and up to two within 0.2 eV of it, were then relaxed with their symmetry held in a large cell of 216 sites at the crystal's own lattice, which chose between them. The resistivity is that of a lone defect in the infinite metal, to all orders in the large cell's self-consistent potential (on 3×3×3 k-points), and is averaged over its equivalent sites and orientations. One at.% is one defect for each 100 of the crystal's atoms. PBEsol, RPBE and LAK take the same structure, scaled to their own volume of the crystal. It's the cold, dilute limit, with no phonons, clusters or Kondo effect, and with no spin–orbit coupling unless that is named.", "our tests": "In our r²SCAN tests on about ten symmetric defects in six good metals, a denser mesh or a smearing of 0.04 eV changed the resistivity by at most 2%, and a cell of half the size by at most 4% (or 5% for one very weak scatterer). On 28 impurities' places, about twice as many fresh starts of the same kinds found nothing lower by more than about 0.01 eV, but other kinds of start often did. The functionals' spread is no bound on the error. Every guest between the sites also had a separate search, which began with it in a host atom's place. That found a lower form for about one in twelve, all in compounds, and their records give that form or tell of it. About half of all the guests between the sites also had a wider search in VASP, which led to a form lower than ours for about 4% of them, so some of the rest probably have one too. Where H, B, C, N, O, F, P, S, Cl or Ar stands for a host atom, it was also searched from farther off that site. That found a lower form or pair at about one site in five, as their records say. Other guests had that search only in a few roomy hosts. About 600 of the searched sites also had a wider search in VASP, which led to a still lower form or pair at about 4% of them, so some of the rest probably have one too.", "lab check": "This method passed its lab check on elemental metals. The main method differed from the measured residual resistivities of 67 solutes and vacancies, in 12 elemental metals, by 30% on average, where our limit for passing is 35%. The 6 vacancies were off by a factor of 1.6 on average (5 too high), and the 12 solutes in cobalt by a factor of 1.6 on average (11 too low). The worst was a magnetic solute, too low by a factor of 4.9 in r²SCAN, but within a quarter in three other functionals. The main method differed from 6 less certain values, among them Ru's only two, by a factor of 2.3 on average. We found no measurement for Rh, Ir or a compound.", "host": {"formula": "Ir", "structure": "fcc", "space group": "Fm-3m (225)", "a, b and c in r²SCAN, Å": [3.846, 3.846, 3.846]}, "defects": [{"defect": "C between the sites", "the added resistivity in the dilute limit, in µΩ·cm per at.%, as a mean over directions": {"r²SCAN": 2.08, "PBEsol": 2.07, "RPBE": 2.11, "LAK": 2.19}, "the methods' range, as % of their mean": 6, "that resistivity from the small cell, in r²SCAN": {"relaxed": 1.91, "relaxed, with spin–orbit coupling": 2.3}, "the relaxed defect, in r²SCAN": {"nearest atoms' distances from it, Å (and those of their sites in the perfect crystal)": ["6 Ir at 2.03 (1.92)"], "largest move of a host atom, Å": 0.11, "swelling of the crystal at a fixed number of sites, Å³, from the stress": 8.8, "Bader charge, e": -0.67}, "search": {"starts": 3, "of which ended in this form": 2, "next lowest ends, in r²SCAN": [{"eV higher, in the small cell": 0.74, "nearest atoms": {"Ir": 4}, "shortest distance, Å": 1.88}]}, "doubts": ["Some of these results are doubtful; see the notes after them."], "notes_on_the_results": {"doubts": ["Spin–orbit coupling, which these values lack, raises the small cell's by 20%."]}}, {"defect": "C bound to a vacancy on the Ir site", "the added resistivity in the dilute limit, in µΩ·cm per at.%, as a mean over directions": {"r²SCAN": 5.36, "PBEsol": 5.32, "RPBE": 5.38, "LAK": 5.56}, "the methods' range, as % of their mean": 4, "that resistivity from the small cell, in r²SCAN": {"relaxed": 5.24, "with the host's atoms left on their sites": 4.75, "relaxed, with spin–orbit coupling": 6.0}, "the relaxed defect, in r²SCAN": {"nearest atoms' distances from it, Å (and those of their sites in the perfect crystal)": ["4 Ir at 1.99 (1.92)", "1 Ir at 2.05 (1.99)"], "largest move of a host atom, Å": 0.08, "distance from the site's middle, Å": 1.85, "swelling of the crystal at a fixed number of sites, Å³, from the stress": 1.8, "Bader charge, e": -0.59}, "search": {"starts": 4, "of which ended in this form": 4}}], "where it sits": {"about": "Each place's energy over the lowest one's, in eV, with any host atom that it replaces returned to the crystal. Vibrations are left out, and this doesn't say how much dissolves.", "between the sites": {"r²SCAN": 0.0, "PBEsol": 0.0, "RPBE": 0.0}, "bound to a vacancy on the Ir site": {"r²SCAN": 0.4, "PBEsol": 0.7, "RPBE": 0.47}}, "series": ["The resistivity of C between the sites in conductors for wiring", "The resistivity of foreign atoms between the sites of Ir", "The resistivity of C in place of an atom in conductors for wiring", "The resistivity of foreign atoms on the Ir site of Ir"], "structures, in r²SCAN": {"crystal": {"primitive vectors, Å": [[0.0, 1.9228, 1.9228], [1.9228, 0.0, 1.9228], [1.9228, 1.9228, 0.0]], "atoms, Å": ["Ir 0 0 0"], "supercell, in primitive vectors": [[6, 0, 0], [0, 6, 0], [0, 0, 6]]}, "C between the sites": {"place in the crystal, Å": [1.923, 1.923, 1.923], "nearest atoms, from there": ["C 0 0 0", "Ir 0 0 -2.032", "Ir 0 -2.032 0", "Ir 2.032 0 0", "Ir -2.032 0 0", "Ir 0 2.032 0", "Ir 0 0 2.032", "Ir -1.947 -1.947 -1.947", "Ir 1.947 1.947 -1.947", "Ir 1.947 -1.947 1.947", "Ir 1.947 1.947 1.947", "Ir -1.947 -1.947 1.947", "Ir -1.947 1.947 -1.947", "Ir -1.947 1.947 1.947", "Ir 1.947 -1.947 -1.947"]}, "C bound to a vacancy on the Ir site": {"place in the crystal, Å": [0.0, 0.0, 0.0], "nearest atoms, from there": ["C 0 1.853 0", "Ir -1.892 -1.899 0", "Ir 0 -1.899 1.892", "Ir 0 -1.899 -1.892", "Ir 1.892 -1.899 0", "Ir 1.926 -0.034 1.926", "Ir -1.926 -0.034 -1.926", "Ir -1.926 -0.034 1.926", "Ir 1.926 -0.034 -1.926", "Ir 1.992 1.879 0", "Ir 0 1.879 -1.992", "Ir 0 1.879 1.992", "Ir -1.992 1.879 0", "Ir 0 -3.82 0", "Ir 0 -0.023 3.831", "Ir -3.831 -0.023 0", "Ir 3.831 -0.023 0", "Ir 0 -0.023 -3.831", "Ir 0 3.908 0"]}}, "run_times": ["r²SCAN relaxation of the perfect crystal in our DFT code (1 atoms): 4 s on 8 vCPUs (AMD EPYC).", "r²SCAN relaxations from several starts, without symmetry, in our DFT code, 2 runs (64 to 65 atoms): 639 to 1,175 s each on 16 vCPUs (AMD EPYC).", "r²SCAN search for lower electronic states in our DFT code, 2 runs (64 to 65 atoms): 583 to 804 s each on 16 vCPUs (AMD EPYC).", "PBEsol stresses of the perfect crystal, for its volume, in our DFT code (1 atoms): 7 s on 8 vCPUs (AMD EPYC).", "PBEsol search for lower electronic states in our DFT code, 2 runs (64 to 65 atoms): 252 to 287 s each on 16 vCPUs (AMD EPYC).", "RPBE stresses of the perfect crystal, for its volume, in our DFT code (1 atoms): 7 s on 8 vCPUs (AMD EPYC).", "RPBE search for lower electronic states in our DFT code, 2 runs (64 to 65 atoms): 330 to 359 s each on 16 vCPUs (AMD EPYC).", "r²SCAN relaxation in our DFT code, 2 runs (216 to 217 atoms): 99 to 465 s each on 16 vCPUs (AMD EPYC).", "r²SCAN residual resistivity in our DFT code, 5 runs (64 to 217 atoms): 57 to 415 s each on 16 vCPUs (AMD EPYC).", "PBEsol residual resistivity in our DFT code, 2 runs (216 to 217 atoms): 250 to 494 s each on 16 vCPUs (AMD EPYC).", "RPBE residual resistivity in our DFT code (217 atoms): 280 s on 16 vCPUs (AMD EPYC).", "LAK stresses of the perfect crystal, for its volume, in our DFT code (1 atoms): 8 s on 8 vCPUs (AMD EPYC).", "LAK residual resistivity in our DFT code (217 atoms): 347 s on 16 vCPUs (AMD EPYC).", "r²SCAN+SOC residual resistivity in our DFT code, 2 runs (64 to 65 atoms): 373 to 451 s each on 16 vCPUs (AMD EPYC).", "r²SCAN single point on the perfect supercell in our DFT code, 2 runs (64 to 216 atoms): 8 to 32 s each on 16 vCPUs (AMD EPYC).", "PBEsol single point on the perfect supercell in our DFT code (216 atoms): 30 s on 16 vCPUs (AMD EPYC).", "RPBE single point on the perfect supercell in our DFT code (216 atoms): 29 s on 16 vCPUs (AMD EPYC).", "r²SCAN stresses of the perfect crystal, for its volume, in our DFT code (1 atoms): 6 s on 8 vCPUs (AMD EPYC).", "RPBE residual resistivity in our DFT code, in which at least one calculation stopped for want of memory: 291 s on 16 vCPUs (AMD EPYC).", "RPBE residual resistivity in our DFT code (216 atoms): 26 s on one H200.", "LAK residual resistivity in our DFT code, in which at least one calculation stopped for want of memory: 320 s on 16 vCPUs (AMD EPYC).", "LAK residual resistivity in our DFT code (216 atoms): 32 s on one H200."]}